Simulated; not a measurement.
{"formula": "K2CdPuS4", "space_group": "P2/m", "property": "refractive index and optical absorption", "method": {"name": "r²SCAN+rVV10 by independent particles, moved to HSE06's gap, without excitons, local fields, phonons or spin–orbit coupling", "program": "dft", "known_error": "We have no test on magnets, and in our tests on 54 other crystals with direct gaps over 1.2 eV, it missed the refractive index measured below the gap by 3% on average."}, "notes": ["In a magnet one shift for all transitions is crude, and those within an ion's own shell, which colour many such crystals, are missing. With Pu, spin–orbit coupling could lower the edge by anything from almost nothing to about 1.2 eV, and no value from this spectrum is corrected for that. If p, d or f levels of Pu form a band edge, spin–orbit coupling mixes them, which can brighten a weak or forbidden transition, though not one that parity forbids, and can shrink the spread between polarisations. r²SCAN+rVV10 misplaces the f levels of Pu, so the transitions from or to them are unreliable.", "Spin–orbit coupling, which is left out, splits a partly filled f shell, and may change the gap and this spectrum markedly.", "The onsets share the error of HSE06's gap. We have no test on such magnets, and in our tests on four magnetic dioxides of actinides HSE06 missed the measured gap by 0.3 eV on average.", "Coordinates of k are in the reciprocal axes of the conventional cell.", "The remaining notes are on the crystal's structure and ground state.", "A partly filled 5f shell has several states in r²SCAN, and a calculation can end in one that is up to 0.1 eV per atom above the lowest, with another gap and another ranking of the magnetic orders.", "r²SCAN puts the filled 5f levels of plutonium too high and the empty ones too low, so the real gap may be much wider than r²SCAN's.", "r²SCAN+rVV10 can choose the wrong magnetic order, or give one to a crystal that really has none."], "caution": "The crystal's structure or ground state is in some doubt; see the notes after the results.", "values": {"refractive_index_at_long_wavelengths": 2.38, "electronic_permittivity": 5.68, "refractive_index_at_589_nm": 2.23, "refractive_index_at_589_nm_by_polarisation": {"along a": 2.12, "along b": 2.31, "perpendicular to the ab plane": 2.27}, "birefringence_at_long_wavelengths": 0.282, "birefringence_at_589_nm": 0.19, "abbe_number": null, "onset_of_direct_absorption_at_1_per_μm_eV": 1.61, "onset_above_band_gap_eV": 0.23, "onset_of_direct_absorption_at_10_per_μm_eV": 1.9, "direct_absorption_at_589_nm_per_μm": 8.8, "efficiency_of_an_ideal_solar_cell_0.5_μm_thick_by_direct_absorption_percent": 25.3}, "structure": {"cell": {"a": 6.81, "b": 4.052, "c": 7.656, "beta": 108.49}, "sites": [["K", "1a", 0, 0, 0], ["K", "1e", 0.5, 0.5, 0], ["Cd", "1f", 0, 0.5, 0.5], ["Pu", "1g", 0.5, 0, 0.5], ["S", "2m", 0.2396, 0, 0.7001], ["S", "2n", 0.2747, 0.5, 0.2939]], "relaxed_in": "r²SCAN+rVV10", "starting_structure": "a calculated one from the Alexandria database"}, "ground_state": {"method": "r²SCAN+rVV10", "program": "dft", "energy_above_hull_meV_per_atom": 22, "magnetic_order": "ferromagnetic", "kind_of_order_is_decided_in_this_method": false}, "notes_on_the_results": {"notes": ["Every transition is moved up by 0.73 eV, which makes the least direct gap 1.53 eV, as in HSE06. The band gap in HSE06 is 1.38 eV, and without phonons nothing is absorbed between the two.", "The transition across r²SCAN+rVV10's least direct gap, at the zone-boundary point k = (0, 0.5, 0.5), is forbidden or nearly so: its Kane energy 2|p|²/m is under 0.01 eV. The first transition at that point whose mean Kane energy is 1 eV or more lies 2.98 eV higher.", "Some polarisation reaches 1 per μm at 1.59 eV, and at 1.76 eV all of them do, a spread of 0.17 eV. The first polarisation lies along b and the last nearly perpendicular to the ab plane, 90° apart.", "Up to 9 eV, the mean ε₂, smoothed by 0.1 eV, has peaks of 2.6 at 2.0 eV, 3.3 at 3.4 eV and 5.7 at 7.0 eV.", "Light of 589 nm lies above the direct gap, so the index there is the real part of a complex one, which we haven't tested and which can change fast with the wavelength. The mean index doesn't rise from 656 nm to 486, where it is 2.81 and 2.44, so it has no Abbe number.", "Sunlight (AM1.5G) offers 33.8 mA/cm² above the band gap of 1.38 eV, of which a film 500 nm thick on a mirror, with no reflection at its front, absorbs 25.6 by direct transitions. With only the radiative loss of a perfect absorber with that gap, a film's efficiency would be 25.3%.", "The remaining notes are on the crystal's structure and ground state.", "The ground state's moments on plutonium are the spins alone, without the orbital moments that spin–orbit coupling brings. The real moments on plutonium, and their order, may be quite different, or they may vanish.", "The magnetic order is undecided, since the lowest states are too close to rank with confidence."]}, "run_times": {"this_property": ["HSE06 single point with band energies, 2 runs (8 atoms, 45 k-points, bands at 9 k-points, spin-polarised): 3.3 to 5.4 min each on 16 vCPUs (Intel Xeon).", "PBEsol+U single point, 2 runs (8 atoms, 12 k-points, spin-polarised): 5 to 21 s each on 4 vCPUs.", "PBEsol+U search for the lowest filling of the orbitals (8 atoms, 12 k-points, spin-polarised, light settings): 22 s on 4 vCPUs (AMD EPYC).", "r²SCAN+rVV10 single point with independent-particle optics, 2 runs (8 atoms, 240 k-points, spin-polarised): 53 s (1 k-point for the optics, 25 empty bands) and 2.9 min (49 empty bands, k·p interpolation between the k-points) on 16 vCPUs (Intel Xeon).", "Together these used 3.4 vCPU-hours."]}}